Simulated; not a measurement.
{"formula": "YNiBi", "space_group": "F-43m", "property": "large polarons", "method": {"name": "r²SCAN, by Fröhlich's model and Feynman's solution of it, from the band masses, the Born charges and the vibrations at Γ", "program": "dft", "known_error": "In our tests on six simple semiconductors and halides, the electrons' coupling lay within 20% of the value that follows from measurements in five (listed by Devreese, arXiv:cond-mat/0004497) and was half of it in CuCl (whose measured phonon we took from memory), and holes, edges of d or f bands and compounds of Pb, Bi or Po weren't tested."}, "notes": ["Spin–orbit coupling is left out. Where an edge is made of the levels of Bi, other than s levels, it can change that carrier's mass severalfold, and the other values change with the mass.", "Masses are in electron masses, at the polar phonons' energy from each band edge, and α is the Fröhlich coupling. The model leaves out short-range forces, which can trap a carrier whatever its α.", "The remaining notes are on the crystal's structure and ground state.", "The ground state's two gaps alone don't show whether spin–orbit coupling has inverted the bands.", "Without spin–orbit coupling, the gap in r²SCAN of a compound of Pb, Bi or Po can be far wider than the real one, as it is in PbTe and Bi₂Te₃."], "caution": "Some of these results are doubtful; see the notes after them.", "structure": {"cell": {"a": 6.449}, "sites": [["Y", "4a", 0, 0, 0], ["Ni", "4c", 0.25, 0.25, 0.25], ["Bi", "4b", 0.5, 0.5, 0.5]], "relaxed_in": "r²SCAN", "starting_structure": "a calculated one from the Materials Project"}, "values": {"electron_frohlich_coupling": 0.152, "electron_polaron_binding_meV": 3.6, "electron_polaron_mass_m_e": 0.67, "hole_frohlich_coupling": 0.083, "hole_polaron_binding_meV": 2.0, "hole_polaron_mass_m_e": 0.28, "mean_longitudinal_polar_phonon_meV": 24}, "ground_state": {"method": "r²SCAN", "program": "dft", "energy_above_hull_meV_per_atom": 0, "magnetic_order": "none"}, "notes_on_the_results": {"notes": ["ε∞ is 19.65 and ε₀ is 22.5, and 1/ε∞ − 1/ε₀, as a mean over directions, is 0.00646. The longitudinal polar modes that screen most lie at about 24 meV.", "Electrons, at X: the conductivity mass is 0.65, and α uses ⟨√m⟩² = 0.95. Summed over the polar modes, α is 0.15, and with a mean phonon of 24 meV the length √(ħ/2mω) is 13.1 Å. The polaron is bound by 3.6 meV, and its mass is 0.67. With the band's anisotropy, the coupling adds to the polaron's mass, to first order, as α = 0.20 would in a round band. By direction and band, the masses run from about 0.48 to 13 or more, so one mass stands for them only roughly.", "Holes, at Γ: the conductivity mass is 0.27, and α uses ⟨√m⟩² = 0.29, over 3 bands. Summed over the polar modes, α is 0.08, and with a mean phonon of 24 meV the length √(ħ/2mω) is 23.8 Å. The polaron is bound by 2.0 meV, and its mass is 0.28. By direction and band, the masses run from about 0.068 to 1.3 or more, so one mass stands for them only roughly.", "Each band within 0.12 eV of an edge is calculated out to 0.4 Å⁻¹ from it, and interpolated smoothly between the calculated directions. The conductivity mass is from the carriers' mean squared speed in those bands, by Boltzmann's weights. Their kT is set to two fifths of the phonons' energy, so that a parabolic band's current would be carried at that energy.", "For the coupling and the range of masses, a band is taken as a parabola in each direction, which understates α and the polaron's mass where it flattens further out. Where it doesn't reach the phonons' energy, the parabola is fitted where it comes nearest to that, and is rough. In the coupling, a split-off band counts by its Boltzmann factor at 300 K, or is left out if it's over 0.04 eV away and flat in some direction. A polaron's mass is the conductivity mass times the factor that Feynman's whole solution gives for the ellipsoid that best fits its band.", "With so narrow a calculated gap, ε∞ and a light band's mass can be far off, and the polarons' values with them.", "Spin–orbit coupling may invert the bands, and these values, which leave it out, could then be far off."]}, "run_times": {"this_property": ["r²SCAN DFPT Γ-point phonons, permittivity and Born charges with their ground state (3 atoms, 7×7×7 k-mesh, 7×7×7 k-mesh for the density and further k-points of its own for the field's response): 22 s on 4 vCPUs (AMD EPYC).", "r²SCAN single point with band energies, 3 runs (3 atoms, 7×7×7 k-mesh): from 6 s (bands at 56 k-points) to 9 s (bands at 169 k-points) on 4 vCPUs, summing to 22 s.", "Together these used 2.9 vCPU-minutes."]}}